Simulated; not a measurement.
{"formula": "CuScSnTe3", "space_group": "Cmcm", "property": "band gap under pressure", "method": {"name": "r²SCAN+rVV10, from cells of slightly less and more volume with the shape and atoms relaxed, at 0 K", "program": "dft", "known_error": "In our tests of r²SCAN on nine mostly stiff crystals without moments, the gap's dE/d ln V was on average 1.0 eV from the measured one and its dE/dP 7 meV per GPa, though a soft crystal's error per GPa can be many times that."}, "notes": ["The remaining notes are on the crystal's structure and ground state.", "r²SCAN+rVV10 puts Cu's and Ag's filled d levels too high, so such a compound's gap is typically 0.6 to 1.1 eV too narrow, and can close.", "With spin–orbit coupling a gap in r²SCAN+rVV10 is usually too narrow, so it needn't be nearer the real one than the gap without."], "caution": "Some of these results are doubtful; see the notes after them.", "structure": {"cell": {"a": 4.147, "b": 14.167, "c": 10.707}, "sites": [["Cu", "4c", 0, 0.4711, 0.25], ["Sc", "4a", 0, 0, 0], ["Sn", "4c", 0, 0.766, 0.25], ["Te", "4c", 0, 0.084, 0.25], ["Te", "8f", 0, 0.3589, 0.0581]], "relaxed_in": "r²SCAN+rVV10", "starting_structure": "a calculated one from the Open Quantum Materials Database"}, "values": {"gap_slope_with_pressure_meV_per_GPa": -14.3, "gap_slope_with_log_volume_eV": 0.71, "least_direct_gap_slope_with_log_volume_eV": -0.26, "hydrostatic_bulk_modulus_GPa": 49.4}, "ground_state": {"method": "r²SCAN+rVV10", "program": "dft", "energy_above_hull_meV_per_atom": 46, "band_gap_eV": 0.21, "band_gap_with_spin_orbit_eV": 0.07, "magnetic_order": "none"}, "notes_on_the_results": {"notes": ["With 1% less and more volume (steps of 0.01 in ln V), and the shape and atoms relaxed, the pressure changes by +0.51 and −0.48 GPa, which is a bulk modulus of 49.4 GPa. Each 1% of volume changes a by 0.26%, b by 0.35% and c by 0.39%.", "The r²SCAN+rVV10 gap changes by −7 meV when squeezed and by +7 meV when stretched, so dE/d ln V is 0.71 eV and dE/dP is −14.3 meV per GPa.", "The least direct gap changes by +2 meV when squeezed and by −3 meV when stretched, so its dE/d ln V is −0.26 eV and its dE/dP is 5.2 meV per GPa.", "Its elastic constants didn't settle whether the structure is mechanically stable, and these results are for it with its symmetry kept.", "A slope of under 1 eV in the volume is within the method's error, so even its sign is unsure.", "Spin–orbit coupling more than halves the gap in r²SCAN+rVV10, so these values, which leave it out, may be far off."]}, "run_times": {"this_property": ["r²SCAN+rVV10 relaxation in a fixed cell, 6 runs (12 atoms, 144 k-points): from 11 s (1 step) to 39 s (4 steps) on 16 vCPUs (Intel Xeon), summing to 2.4 min.", "r²SCAN+rVV10 single point with band energies, 3 runs (12 atoms, 96 k-points, bands at 99 k-points): 15 to 33 s each on 16 vCPUs (Intel Xeon), summing to 68 s.", "Together these used 56 vCPU-minutes."]}}